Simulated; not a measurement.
{"formula": "Y8NiTe4Se3", "space_group": "R-3m", "property": "orbital make-up of the electronic states", "method": {"name": "r²SCAN+rVV10, with Löwdin's projections of the states", "program": "our DFT code", "known_error": "In our tests on 61 crystals, our DFT code and VASP agreed within 0.05 eV on a centre and 1 point on a share nine times in ten, but another choice of orbitals often changes a share by 10 to 60% of itself, and typically moves a centre by 0.1 eV, or by 0.3 for an early metal's d and 0.7 for a metal's p."}, "notes": ["Our DFT code projects the states on free atoms' orbitals, made orthogonal by Löwdin's method, and our own script averages over energy, so counts and shares are approximate.", "A shell's centre is the mean energy of the middle 80% of its filled states, over all its element's atoms, and its marks are the means around their 10% and 90% points. Its count includes its share of the bonds, so a formally empty shell has one too.", "Energies are from the Fermi level, and states are counted down to −12 eV, or −17 for Y 4d, Te 5s, Te 5p and Se 4p. A shell may have gaps between its marks, so its centre is a mean and needn't be a level. Weight in a distant band can pull a mark far out, and the centre too.", "Densities of states are of both spins, and are converged to about 5%, except beside narrow peaks and in dips. Those at the Fermi level are averaged over about 0.1 eV, so beside a steep edge they take in its tail.", "The rest of the states lies in shells that aren't named, such as most elements' outer s, or in no orbital, as between the atoms. Most metals' empty p shells aren't projected on, so their neighbours' counts and shares take in part of that weight.", "The d shell of Y is wide enough to take in part of the neighbours' states, so its weight in the filled states and at the Fermi level can be too high.", "These states are calculated without spin–orbit coupling, which would split Se 4p and Te 5p."], "values": {"filled_shells": {"Y 4d": {"electrons_per_atom": 2.2, "centre_eV": -2.96, "lower_mark_eV": null, "upper_mark_eV": -0.3}, "Ni 3d": {"electrons_per_atom": 8.8, "centre_eV": -2.18, "lower_mark_eV": -2.4, "upper_mark_eV": -1.9}, "Te 5s": {"electrons_per_atom": 1.6, "centre_eV": -12.45, "lower_mark_eV": -12.9, "upper_mark_eV": -11.6}, "Te 5p": {"electrons_per_atom": 4.6, "centre_eV": -4.05, "lower_mark_eV": -5.5, "upper_mark_eV": -2.7}, "Se 4p": {"electrons_per_atom": 4.6, "centre_eV": -5.01, "lower_mark_eV": -5.9, "upper_mark_eV": -3.9}}, "states_at_the_fermi_level_per_eV_per_atom": 0.35, "mean_states_per_eV_per_atom_in_ranges_from_the_fermi_level": {"−1.5 to 0 eV": 0.33, "−0.3 to 0 eV": 0.41, "0 to 0.3 eV": 0.46, "0 to 1.5 eV": 0.56}, "shares_at_the_fermi_level_percent": {"Y 4d": 77, "Te 5p": 6, "Se 4p": 2, "Ni 3d": 2, "the rest": 13}, "states_at_the_fermi_level_per_eV_per_atom_of_its_element": {"Y 4d": 0.53, "Ni 3d": 0.11, "Te 5s": 0.003, "Te 5p": 0.086, "Se 4p": 0.04}}, "structure": {"cell": {"a": 8.35, "c": 20.987}, "sites": [["Y", "6c", 0, 0, 0.2583], ["Y", "18h", 0.1542, 0.8458, 0.071], ["Ni", "3a", 0, 0, 0], ["Te", "3b", 0, 0, 0.5], ["Te", "9d", 0.5, 0, 0.5], ["Se", "9e", 0.5, 0, 0]], "relaxed_in": "r²SCAN+rVV10", "starting_structure": "a calculated one from the Alexandria database"}, "ground_state": {"method": "r²SCAN+rVV10", "program": "our DFT code", "energy_above_hull_meV_per_atom": 15, "magnetic_order": "none"}, "notes_on_the_results": {"notes": ["Part of Y 4d lies far down, among the s bands, which pull its lower mark down to −8.6 eV, so that isn't given as a value.", "Within 1.5 eV of the Fermi level the density of states, per eV and atom and averaged over about 0.1 eV, is highest (0.92) at +1.40 eV. Unaveraged, it is under 0.002, as in a gap or a very light band, from about −1.93 to −1.03 eV."]}, "run_times": {"this_property": ["Our DFT code, r²SCAN+rVV10 single point with density of states (16 atoms, 5×5×5 k-mesh, 10×10×10 k-mesh for the density of states): 46 s on 16 vCPUs (AMD EPYC)."]}}